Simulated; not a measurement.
{"step": "CHC(O)CH2O* → CH2C(CH)O* + O*", "face": "Cu(111)", "about": "Part of a network of reactions for the thermal atomic layer deposition of Cu on itself. The slab was cut from the crystal at rev-vdW-DF2's lattice (a = 3.608 Å), and is 6.2 Å thick, with its lowest 50% of atoms held. In rev-vdW-DF2's tests of this slab with Cl, CO and an adatom, a finer k-mesh than the energies' moved an energy of adsorption by up to 0.02 eV (1.4%), a wider cell (where the site was the same) by 0.03 eV (2.2%), and more held layers by 0.04 eV (3.0%), where the percentages are of those energies' mean size.", "method": "Plane-wave PAW DFT in our DFT code. rev-vdW-DF2 made the structures and vibrations, from starts that learned potentials proposed, and r²SCAN+rVV10, optB88-vdW and RPBE are single points on those structures. optB88-vdW is close kin to rev-vdW-DF2, so their agreement shows little, and RPBE has no dispersion, so it binds large fragments too weakly. A star marks what is adsorbed. Each fragment is alone in its cell on a clean face, where a film that grows is crowded and rough. Energies are electronic, with no zero-point energy unless they say so. The slab is Cu64, with its lowest 32 atoms held, in a cell of 0.90 nm² by 22.5 Å, with a dipole correction. Its k-mesh is 2×2 shifted for structures and 4×4 shifted for energies, which are extrapolated from a Gaussian smearing of 0.2 eV. Each energy had a search for lower electronic states. rev-vdW-DF2's also tested for a magnet, and the other methods have spin only where it found one. Wavenumbers are with the slab held still, so by the reduced mass the stretch of a bond to one of its atoms is too low, by up to about half where that atom is much the lighter. Reactants and products are each at their lowest found, and apart, from runs that aren't among those timed here. Atoms count as bonded within 1.22 times the sum of their covalent radii plus 0.1 Å, and hollows of different stacking aren't told apart.", "search": "The learned potential PET-MAD began 18 scans and 40 guesses with the bonds half made, and refined the lowest, which it also tried at 24 other places. Another learned potential climbed from 32 copies of the lowest tops. DFT tried 3 of the lowest paths, and a lower one may exist. Moves between sites and conformers are taken to be faster than the step. One calculator jumped between all these structures, which is the likely cause of any warning on its trajectory's energy.", "known_errors": ["Against 15 barriers of small molecules on Ru, Rh, Ir and NiAl, derived from measurements (three are those of functionals that match molecular beams, one of them RPBE), the mean absolute error was 0.41 eV (46% of the mean size) in rev-vdW-DF2, 0.50 (55%) in r²SCAN+rVV10, 0.35 (39%) in optB88-vdW and 0.16 (18%) in RPBE. On average rev-vdW-DF2 put the 7 from the gas 0.56 eV (77%) too low, the 5 splittings on the surface 0.29 eV (31%) too low and the 3 recombinations 0.28 eV (22%) too high. In rev-vdW-DF2, 29 differences between them of over 0.2 eV (0.87 on average) were 58% off, and 86% had the right sign. So rev-vdW-DF2 missed our pass mark (0.2 eV and 25%, with differences under 50% off and 85% right in sign). RPBE met it. Trends between faces are barely tested. No measured case had a halogen, a precursor or a large ligand, or was on Mo or a silicide.", "A random 162 steps were searched again on PET-MAD alone, about three times as hard and from another seed. In rev-vdW-DF2 its top was over 0.1 eV lower (about 14% of a typical barrier) in 24, and that much higher in 11. Only 10 of the lower ones were converged saddles that lead to the products, and those were at most 0.5 eV lower.", "As a test of the program alone, VASP made r²SCAN+rVV10 single points on the same structures for 1099 steps of smaller fragments without spin. Its barriers differed from our DFT code's by a mean 0.004 eV (0.6% of their mean size), and by at most 0.03."], "outcome": "The top is a saddle that was converged on DFT's forces, with a negative curvature along its mode. DFT relaxations from its two sides gave the structures before and after it. Those could stop at 0.05 eV/Å, so either may be a shelf and no true minimum.", "top_above_the_reactants_eV": {"rev-vdW-DF2": 1.08, "r²SCAN+rVV10": 1.15, "optB88-vdW": 1.04, "RPBE": 1.09, "range": "0.11 eV, 10% of their mean size (0.11 eV without RPBE)"}, "reaction_energy_eV": {"rev-vdW-DF2": 0.53, "r²SCAN+rVV10": 0.4, "optB88-vdW": 0.54, "RPBE": 0.61, "range": "0.21 eV, 40% of their mean size (0.14 eV without RPBE)", "signs": "agree"}, "rates": {"about": "By transition-state theory, at kT/h over the highest in free energy of the top and the two sides, with no tunnelling, diffusion or count of equivalent paths. Where two fragments meet, a constant is per site, and is to be multiplied by both coverages. The adsorbate's atoms vibrate harmonically on a rigid slab, with imaginary modes and those under 50 cm⁻¹ raised to that, which understates the entropy of what is loosely bound.", "°C": [200, 300, 400], "forward": {"rev-vdW-DF2_zero_point_change_to_the_top_eV": -0.08, "rev-vdW-DF2_prefactor_over_the_top_at_300_°C_per_s": "1.1e+13", "log10_rate_constant_per_s": {"rev-vdW-DF2": [2.3, 4.2, 5.6], "r²SCAN+rVV10": [1.6, 3.6, 5.1], "optB88-vdW": [2.7, 4.6, 5.9], "RPBE": [2.2, 4.2, 5.6], "range": [1.1, 1.0, 0.8], "range_without_RPBE": [1.1, 1.0, 0.8]}}, "backward": {"rev-vdW-DF2_zero_point_change_to_the_top_eV": 0.0, "rev-vdW-DF2_prefactor_over_the_top_at_300_°C_per_s": "1.0e+13", "log10_rate_constant_per_s": {"rev-vdW-DF2": [7.2, 8.2, 8.9], "r²SCAN+rVV10": [5.0, 6.4, 7.4], "optB88-vdW": [7.6, 8.6, 9.3], "RPBE": [7.9, 8.8, 9.5], "range": [2.9, 2.4, 2.1], "range_without_RPBE": [2.6, 2.2, 1.9]}}}, "in_rev-vdW-DF2": {"apart": {"CHC(O)CH2O*": "C to 3 Cu; C to 1 Cu; O to 2 Cu (×2)", "CH2C(CH)O*": "C to 3 Cu; C to 1 Cu (×2); O to 2 Cu", "O*": "O to 3 Cu"}, "along_the_path": {"before": {"eV_against_the_top_on_the_structures_mesh": -1.06, "parting_C5–O8_Å": 1.44, "bonded": "C to 3 Cu; C to 1 Cu; O to 2 Cu (×2)"}, "top": {"eV_against_the_top_on_the_structures_mesh": 0.0, "parting_C5–O8_Å": 2.21, "bonded": "C to 3 Cu; C to 1 Cu; O to 2 Cu; O to 3 Cu"}, "after": {"eV_against_the_top_on_the_structures_mesh": -0.18, "parting_C5–O8_Å": 3.43, "bonded": "C to 2 Cu; C to 1 Cu; O to 2 Cu; O to 3 Cu"}}, "at_the_top": {"bonds_to_the_slab_Å": {"C1–Cu(s)": [1.96, 2.12, 2.38], "C3–Cu(s)": [2.2], "O4–Cu(s)": [2.06, 2.08], "O8–Cu(s)": [1.9, 1.92, 2.11]}, "own_bonds_Å": {"C1–H2": 1.11, "C1–C3": 1.44, "C3–O4": 1.36, "C3–C5": 1.42, "C5–H6": 1.09, "C5–H7": 1.09}, "bader_charge_e": -1.64, "bader_charges_e": {"C1": -0.39, "H2": 0.03, "C3": 0.51, "O4": -1.08, "C5": 0.06, "H6": 0.07, "H7": 0.07, "O8": -0.91}, "work_function_eV": {"clean": 5.02, "with_it": 4.78}, "d_band_centre_of_the_bonded_atoms_when_clean_eV": -2.44, "largest_move_of_a_slab_atom_Å": 0.2, "wavenumbers_cm-1": "289i 111 155 197 247 257 324 358 400 503 584 595 673 721 886 890 955 1079 1230 1276 1424 2913 3081 3184", "structure_Å": "C1 0.00 0.00 1.53; H2 0.77 0.55 2.11; C3 -0.12 -1.36 1.98; O4 -1.18 -2.12 1.58; C5 0.91 -1.97 2.73; H6 0.79 -3.00 3.07; H7 1.66 -1.36 3.22; O8 2.46 -2.58 1.28; Cu(s) 1.54 0.97 0.01; Cu(s) 0.38 -1.24 -0.15; Cu(s) -1.05 0.94 0.16; Cu(s) -2.35 -1.28 0.07; Cu(s) -1.04 -3.52 0.08; Cu(s) 2.89 -1.20 0.02; Cu(s) 4.03 -3.47 0.19; Cu(s) 1.51 -3.58 -0.01"}}, "run_times": ["a search for a fragment's poses with the learned potential PET-MAD (72 atoms): 507 s on 16 vCPUs (AMD EPYC).", "a search for a step's saddles with the learned potential PET-MAD (72 atoms): 1,178 s on 16 vCPUs (AMD EPYC).", "rev-vdW-DF2 search for a saddle and its ends in our DFT code, with the learned potential PET-MAD choosing the steps (72 atoms): 2,465 s on 16 vCPUs (Intel Xeon).", "rev-vdW-DF2 relaxation of a slab in our DFT code (64 atoms): 33 s on 16 vCPUs (AMD EPYC).", "rev-vdW-DF2 single point on a slab in our DFT code, with a search for lower electronic states, 3 runs (64 to 72 atoms): 61 to 449 s each on 16 vCPUs (AMD EPYC, Intel Xeon).", "r²SCAN+rVV10 single point on a slab in our DFT code, with a search for lower electronic states, 2 runs (64 to 72 atoms): 156 to 254 s each on 16 vCPUs (AMD EPYC).", "optB88-vdW single point on a slab in our DFT code, with a search for lower electronic states, 2 runs (64 to 72 atoms): 51 to 58 s each on 16 vCPUs (AMD EPYC).", "RPBE single point on a slab in our DFT code, with a search for lower electronic states, 2 runs (64 to 72 atoms): 42 to 59 s each on 16 vCPUs (AMD EPYC).", "searches for saddles and their ends with a learned potential, and not DFT (72 atoms): 22 s on one shared H100.", "rev-vdW-DF2 force constants of an adsorbate by finite differences in our DFT code, 2 runs (72 atoms): 302 to 399 s each on 16 vCPUs (AMD EPYC, Intel Xeon)."]}